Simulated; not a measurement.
{"formula": "Y3Ag3Ga8", "space_group": "Immm", "property": "orbital make-up of the electronic states", "method": {"name": "r²SCAN, with Löwdin's projections of the states", "program": "our DFT code", "known_error": "In our tests on 61 crystals, our DFT code and VASP agreed within 0.05 eV on a centre and 1 point on a share nine times in ten, but another choice of orbitals often changes a share by 10 to 60% of itself, and typically moves a centre by 0.1 eV, or by 0.3 for an early metal's d and 0.7 for a metal's p."}, "notes": ["Our DFT code projects the states on free atoms' orbitals, made orthogonal by Löwdin's method, and our own script averages over energy, so counts and shares are approximate.", "A shell's centre is the mean energy of the middle 80% of its filled states, over all its element's atoms, and its marks are the means around their 10% and 90% points. Its count includes its share of the bonds, so a formally empty shell has one too.", "Energies are from the Fermi level, and states are counted down to −12 eV, or −17 for Y 4d, Ga 4s and Ga 4p. A shell may have gaps between its marks, so its centre is a mean and needn't be a level. Weight in a distant band can pull a mark far out, and the centre too.", "Densities of states are of both spins, and are converged to about 5%, except beside narrow peaks and in dips. Those at the Fermi level are averaged over about 0.1 eV, so beside a steep edge they take in its tail.", "The rest of the states lies in shells that aren't named, such as most elements' outer s, or in no orbital, as between the atoms. Most metals' empty p shells aren't projected on, so their neighbours' counts and shares take in part of that weight.", "The d shell of Y is wide enough to take in part of the neighbours' states, so its weight in the filled states and at the Fermi level can be too high."], "values": {"filled_shells": {"Y 4d": {"electrons_per_atom": 2.2, "centre_eV": -2.79, "lower_mark_eV": -7.6, "upper_mark_eV": -0.6}, "Ag 4d": {"electrons_per_atom": 9.7, "centre_eV": -5.64, "lower_mark_eV": -6.6, "upper_mark_eV": -4.4}, "Ga 4s": {"electrons_per_atom": 1.0, "centre_eV": -7.3, "lower_mark_eV": -10.2, "upper_mark_eV": -2.7}, "Ga 4p": {"electrons_per_atom": 2.3, "centre_eV": -3.76, "lower_mark_eV": -8.3, "upper_mark_eV": -1.2}}, "states_at_the_fermi_level_per_eV_per_atom": 0.21, "mean_states_per_eV_per_atom_in_ranges_from_the_fermi_level": {"−1.5 to 0 eV": 0.28, "−0.3 to 0 eV": 0.16, "0 to 0.3 eV": 0.33, "0 to 1.5 eV": 0.43}, "shares_at_the_fermi_level_percent": {"Y 4d": 43, "Ga 4p": 36, "Ga 4s": 9, "Ag 4d": 5, "the rest": 8}, "states_at_the_fermi_level_per_eV_per_atom_of_its_element": {"Y 4d": 0.42, "Ag 4d": 0.051, "Ga 4s": 0.031, "Ga 4p": 0.13}}, "structure": {"cell": {"a": 4.278, "b": 9.511, "c": 12.927}, "sites": [["Y", "2a", 0, 0, 0], ["Y", "4i", 0, 0, 0.3011], ["Ag", "2d", 0.5, 0, 0.5], ["Ag", "4h", 0, 0.1977, 0.5], ["Ga", "8l", 0, 0.2808, 0.143], ["Ga", "8l", 0, 0.3692, 0.3407]], "relaxed_in": "r²SCAN", "starting_structure": "a calculated one from the Materials Project"}, "ground_state": {"method": "r²SCAN", "program": "our DFT code", "energy_above_hull_meV_per_atom": 1, "magnetic_order": "none"}, "notes_on_the_results": {"notes": ["Within 1.5 eV of the Fermi level the density of states, per eV and atom and averaged over about 0.1 eV, is highest (0.52) at +0.90 eV. Within 1.5 eV of the Fermi level it is lowest (0.16) at −0.15 eV."]}, "run_times": {"this_property": ["Our DFT code, r²SCAN single point with density of states (14 atoms, 9×9×9 k-mesh, 17×17×17 k-mesh for the density of states): 1.9 min on 16 vCPUs (AMD EPYC)."]}}